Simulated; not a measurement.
{"formula": "Cs2Sb", "space_group": "Pnma", "property": "Mössbauer parameters", "of": {"nucleus": "121Sb"}, "method": {"name": "r²SCAN+rVV10", "program": "dft", "known_error": "In our tests its isomer shifts missed 16 measured ones by 0.5 mm/s on average, and its quadrupole couplings missed 83 measured ones of various elements, three of them Sb's, by 10% in the median."}, "notes": ["The parameters are for atoms at rest. Velocities are for the γ ray of 37.13 keV. The coupling is eQVzz, for the ground level's tabulated quadrupole moment Q of −543 mb (Stone, IAEA, INDC(NDS)-0833, 2021). A site's number counts its element's sites in the structure's order.", "The isomer shift is against InSb, from the density at the nucleus by a straight line that is fitted to the measured shifts of 16 sites. In our tests that line put InSb itself at +0.47 mm/s, and not at zero. How well it ranks similar crystals hasn't been tested.", "Spin–orbit coupling is left out, which can move the gradients at and beside Sb. In our tests it moved some heavy elements' by next to nothing, and Bi's in Bi₂Se₃ by over half.", "The remaining notes are on the crystal's structure and ground state.", "Without spin–orbit coupling, a narrow gap in r²SCAN+rVV10 of a compound of Sb, Te, Hg or Tl can be too wide as well as too narrow."], "caution": "The crystal's structure or ground state is in some doubt; see the notes after the results.", "structure": {"cell": {"a": 16.051, "b": 6.346, "c": 11.129}, "sites": [["Cs", "4c", 0.0048, 0.25, 0.1727], ["Cs", "4c", 0.207, 0.25, 0.9123], ["Cs", "4c", 0.255, 0.25, 0.245], ["Cs", "4c", 0.4416, 0.25, 0.918], ["Sb", "4c", 0.1665, 0.25, 0.569], ["Sb", "4c", 0.347, 0.25, 0.5959]], "relaxed_in": "r²SCAN+rVV10", "starting_structure": "a measured one from the Crystallography Open Database"}, "values": {"sites": {"Sb1": {"isomer_shift_mm_per_s": 0.22, "quadrupole_coupling_mm_per_s": -17.51, "Vzz_1e21_V_per_m2": 39.9, "asymmetry": 0.05, "Vzz_axis": "towards a neighbouring Sb"}, "Sb2": {"isomer_shift_mm_per_s": 0.44, "quadrupole_coupling_mm_per_s": -18.52, "Vzz_1e21_V_per_m2": 42.2, "asymmetry": 0.06, "Vzz_axis": "towards a neighbouring Sb"}}, "mean_isomer_shift_mm_per_s": 0.33}, "ground_state": {"method": "r²SCAN+rVV10", "program": "dft", "energy_above_hull_meV_per_atom": 0, "magnetic_order": "none"}, "notes_on_the_results": {"notes": ["By Löwdin's projections, Sb1's valence shell holds 1.61 s and 3.69 p electrons, of which the p orbital along the axis of Vzz holds 0.92 electrons, and the two across it 1.38 each on average; Sb2's valence shell holds 1.61 s and 3.71 p electrons, of which the p orbital along the axis of Vzz holds 0.94 electrons, and the two across it 1.38 each on average. These counts move charge from anions to cations, so they compare only between sites with like neighbours, and to about 0.03 electron. In our tests such counts followed large changes of a gradient, but not always those of about 10%. In a few test crystals an s electron was worth about −19 mm/s of shift, and a p electron +1.", "The remaining notes are on the crystal's structure and ground state.", "Learned potentials relaxed some other structures of this formula and put them higher, and DFT didn't calculate them, so one may still be lower."]}, "run_times": {"this_property": ["r²SCAN+rVV10 single point with electric field gradients (24 atoms, 36 k-points): 24 s on 16 vCPUs (AMD EPYC).", "r²SCAN+rVV10 single point (24 atoms, 36 k-points): 34 s on 16 vCPUs (AMD EPYC).", "Together these used 15 vCPU-minutes."]}}